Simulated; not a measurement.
{"material": "monolayer HfSe₂ on Ir(110)", "family": "contacts to monolayer semiconductors", "design": {"channel": "HfSe2", "contact": "Ir", "face": "(110)"}, "system": "monolayer HfSe₂ on Ir(110)", "channel": "HfSe₂", "contact": "Ir", "contact_structure": "fcc", "contact_face": "(110)", "method": "One unstrained sheet on a slab of the contact, relaxed in r²SCAN+rVV10 by our DFT code, with 0.1 eV of Gaussian smearing, from a structure that the learned potential PET-MAD had chosen and relaxed. The Fermi level and the electrostatic potential are from r²SCAN+rVV10 single points in our DFT code. The work of separation is from r²SCAN+rVV10 single points on the whole and its two parts, in our DFT code. The free sheet's HSE06 band edges, from our DFT code, with corrections for spin–orbit coupling and the k-mesh from r²SCAN+rVV10 in VASP 6.6.1 (our patched build), are placed by the electrostatic potential at the sheet's innermost atoms. The values are the cells' weighted mean. The sheet can shift the work function even of this contact's underside, so that is taken from a single point on each bare slab, with the contact's atoms left in place, in r²SCAN+rVV10 in our DFT code. The change in the vacuum level is counted from that bare underside too, so it includes any change that the sheet makes by moving the contact's top atoms.", "check_against_measurements": {"summary": "Against published spectra of 18 monolayers on clean conductors (such as those of Bruix et al.), hole barriers were 0.20 eV off (root mean square, and 0.64 at worst), and the change from one channel to another 0.13 eV off, while three monolayer transistors' electron barriers (Xing et al. and Liu et al.) were 0.16 to 0.63 eV under the calculated ones. The change from one contact to another is much less sure: in those spectra it was 0.23 eV off, no better than predicting no change (0.20), and in devices, mostly of thicker flakes that were calculated as one sheet, it was 0.34 eV off against 0.42, a gain that rests on one laboratory's series, with only 5 of 14 large calculated changes measured at half their size or more. One more measured contact gave no result, as its relaxation didn't settle. A later comparison, with one spectrum each of MoSSe, WSSe, PtTe₂, phosphorene, arsenene and PbI₂ (such as that of Sakano et al.), was worse: their hole barriers were 0.38 eV off (0.73 for phosphorene), and a change of channel 0.41 eV, against 0.73 for predicting none. Beyond those, only the dichalcogenides of Mo and W, PtSe₂, InSe and GaSe were compared. The other properties, the metallic compounds and most of the other contacts weren't.", "properties": {"electron barrier": {"bar": "missed, with an error of 0.23 eV in a change of contact in spectra, against 0.20 for predicting no change, though it met the bar in devices and, over all the spectra, for a change of channel", "least_change_taken_as_resolved": "0.45 eV"}, "hole barrier": {"bar": "missed, with an error of 0.23 eV in a change of contact in spectra, against 0.20 for predicting no change, though it met the bar in devices and, over all the spectra, for a change of channel", "least_change_taken_as_resolved": "0.45 eV"}}, "failed": {"a barrier's change between two contacts, against spectra": "an error in a change of 0.23 eV, against a bar of 0.40 and 0.20 for predicting no change, though it beat that against devices"}}, "limits": "This is an ideal, clean and static contact to an undoped sheet, unlike a metal that is evaporated straight onto one. The free sheet's edges are moved rigidly, which leaves out the contact's screening of the gap and the mixing of their states. Barriers read from transistors can be far lower. Only pure Fe, Co and Ni have spin, and no charge density wave is looked for, though a contact's free top layer can relax into one. A thin slab's work function and the change in its vacuum level swing with its thickness, and the sheet can settle differently on each slab. Here the two slabs' changes are 0.07 eV apart (1.3% of the work function).", "caution": "Some of these results are doubtful; see the notes after them.", "definitions": "The electron barrier is the sheet's conduction edge less the Fermi level, and the hole barrier the Fermi level less its valence edge. The spacing is between the two facing planes of atoms. The work of separation parts the two without letting either relax.", "free_sheet": {"structure": "1T", "lattice_A": [3.754, 3.754], "ionisation_energy_eV": 5.908, "electron_affinity_eV": 4.772}, "values": {"electron_barrier_eV": 0.524, "hole_barrier_eV": 0.612, "work_function_of_slab_underside_eV": 4.979, "vacuum_level_change_on_adding_sheet_eV": -0.045, "rigid_work_of_separation_J_per_m2": 2.011, "spacing_between_outer_planes_A": 2.148}, "cells": [{"contact_thickness": "6 planes", "contact_strains": [0.0282, -0.0206], "area_A2": 73.25, "weight": 0.5, "values": {"electron_barrier_eV": 0.506, "hole_barrier_eV": 0.63, "work_function_of_slab_underside_eV": 4.931, "vacuum_level_change_on_adding_sheet_eV": -0.011, "rigid_work_of_separation_J_per_m2": 2.059, "spacing_between_outer_planes_A": 2.149}, "largest_force_eV_per_A": 0.019, "structure_from_learned_potential": {"cell_A": [[3.754, 0.0, 0.0], [-0.0, 19.509, 0.0], [0.0, 0.0, 26.247]], "symbols": ["Hf", "Se", "Se", "Hf", "Se", "Se", "Hf", "Se", "Se", "Hf", "Se", "Se", "Hf", "Se", "Se", "Hf", "Se", "Se", "Ir", "Ir", "Ir", "Ir", "Ir", "Ir", "Ir", "Ir", "Ir", "Ir", "Ir", "Ir", "Ir", "Ir", "Ir", "Ir", "Ir", "Ir", "Ir", "Ir", "Ir", "Ir", "Ir", "Ir", "Ir", "Ir", "Ir", "Ir", "Ir", "Ir", "Ir", "Ir", "Ir", "Ir", "Ir", "Ir", "Ir", "Ir", "Ir", "Ir", "Ir", "Ir"], "positions_A": [[3.151, 19.367, 17.487], [3.158, 21.701, 18.899], [5.0, 20.304, 15.804], [5.02, 22.549, 17.264], [5.313, 25.094, 17.938], [6.902, 23.41, 15.566], [3.51, 26.024, 16.211], [3.397, 27.977, 18.502], [5.444, 27.857, 15.404], [5.26, 29.495, 17.547], [5.11, 31.539, 19.154], [7.121, 30.674, 16.006], [3.201, 32.715, 17.629], [3.192, 34.772, 19.247], [5.047, 33.7, 15.957], [5.065, 35.762, 17.644], [5.032, 37.971, 19.122], [6.937, 36.714, 15.984], [0.051, 0.062, 13.598], [0.014, 2.785, 13.535], [-0.031, 5.522, 13.664], [-0.072, 8.314, 13.694], [-0.015, 11.169, 13.582], [0.05, 13.962, 13.608], [-0.003, 16.767, 13.592], [1.894, 18.13, 12.315], [1.887, 1.398, 12.277], [1.877, 4.189, 12.267], [1.845, 6.949, 12.308], [1.861, 9.747, 12.304], [1.887, 12.547, 12.314], [1.888, 15.343, 12.319], [0.0, 16.722, 10.976], [0.0, 0.0, 10.976], [0.0, 2.787, 10.976], [0.0, 5.574, 10.976], [0.0, 8.361, 10.976], [0.0, 11.148, 10.976], [0.0, 13.935, 10.976], [1.877, 15.328, 9.582], [1.877, 18.115, 9.582], [1.877, 1.394, 9.582], [1.877, 4.18, 9.582], [1.877, 6.967, 9.582], [1.877, 9.754, 9.582], [1.877, 12.541, 9.582], [3.754, 13.935, 8.198], [3.754, 16.722, 8.198], [3.754, 0.0, 8.198], [3.754, 2.787, 8.198], [3.754, 5.574, 8.198], [3.754, 8.361, 8.198], [3.754, 11.148, 8.198], [1.877, 12.541, 7.0], [1.877, 15.328, 7.0], [1.877, 18.115, 7.0], [1.877, 1.394, 7.0], [1.877, 4.18, 7.0], [1.877, 6.967, 7.0], [1.877, 9.754, 7.0]]}, "structure_after_dft": {"cell_A": [[3.754, 0.0, 0.0], [-0.0, 19.509, 0.0], [0.0, 0.0, 26.247]], "symbols": ["Hf", "Se", "Se", "Hf", "Se", "Se", "Hf", "Se", "Se", "Hf", "Se", "Se", "Hf", "Se", "Se", "Hf", "Se", "Se", "Ir", "Ir", "Ir", "Ir", "Ir", "Ir", "Ir", "Ir", "Ir", "Ir", "Ir", "Ir", "Ir", "Ir", "Ir", "Ir", "Ir", "Ir", "Ir", "Ir", "Ir", "Ir", "Ir", "Ir", "Ir", "Ir", "Ir", "Ir", "Ir", "Ir", "Ir", "Ir", "Ir", "Ir", "Ir", "Ir", "Ir", "Ir", "Ir", "Ir", "Ir", "Ir"], "positions_A": [[3.13, 19.333, 17.451], [3.133, 21.682, 18.853], [4.974, 20.268, 15.795], [5.008, 22.544, 17.237], [5.331, 25.079, 17.904], [6.895, 23.392, 15.534], [3.536, 26.007, 16.182], [3.4, 27.935, 18.436], [5.471, 27.856, 15.342], [5.255, 29.468, 17.513], [5.089, 31.503, 19.117], [7.129, 30.642, 15.969], [3.172, 32.694, 17.594], [3.153, 34.736, 19.225], [5.004, 33.673, 15.935], [5.023, 35.743, 17.63], [5.011, 37.945, 19.101], [6.909, 36.666, 15.958], [0.062, 0.065, 13.603], [0.023, 2.773, 13.523], [-0.04, 5.522, 13.661], [-0.066, 8.324, 13.678], [-0.018, 11.191, 13.574], [0.061, 13.965, 13.608], [-0.015, 16.761, 13.594], [1.894, 18.125, 12.306], [1.88, 1.389, 12.278], [1.88, 4.196, 12.265], [1.848, 6.94, 12.302], [1.868, 9.749, 12.292], [1.884, 12.549, 12.306], [1.884, 15.351, 12.313], [0.0, 16.722, 10.976], [0.0, 0.0, 10.976], [0.0, 2.787, 10.976], [0.0, 5.574, 10.976], [0.0, 8.361, 10.976], [0.0, 11.148, 10.976], [0.0, 13.935, 10.976], [1.877, 15.328, 9.603], [1.877, 18.115, 9.603], [1.877, 1.394, 9.603], [1.877, 4.18, 9.603], [1.877, 6.967, 9.603], [1.877, 9.754, 9.603], [1.877, 12.541, 9.603], [3.754, 13.935, 8.207], [3.754, 16.722, 8.207], [3.754, 0.0, 8.207], [3.754, 2.787, 8.207], [3.754, 5.574, 8.207], [3.754, 8.361, 8.207], [3.754, 11.148, 8.207], [1.877, 12.541, 7.019], [1.877, 15.328, 7.019], [1.877, 18.115, 7.019], [1.877, 1.394, 7.019], [1.877, 4.18, 7.019], [1.877, 6.967, 7.019], [1.877, 9.754, 7.019]]}}, {"contact_thickness": "7 planes", "contact_strains": [0.0282, -0.0206], "area_A2": 73.25, "weight": 0.5, "values": {"electron_barrier_eV": 0.542, "hole_barrier_eV": 0.594, "work_function_of_slab_underside_eV": 5.027, "vacuum_level_change_on_adding_sheet_eV": -0.078, "rigid_work_of_separation_J_per_m2": 1.962, "spacing_between_outer_planes_A": 2.147}, "largest_force_eV_per_A": 0.019, "structure_from_learned_potential": {"cell_A": [[3.754, 0.0, 0.0], [-0.0, 19.509, 0.0], [0.0, 0.0, 27.631]], "symbols": ["Hf", "Se", "Se", "Hf", "Se", "Se", "Hf", "Se", "Se", "Hf", "Se", "Se", "Hf", "Se", "Se", "Hf", "Se", "Se", "Ir", "Ir", "Ir", "Ir", "Ir", "Ir", "Ir", "Ir", "Ir", "Ir", "Ir", "Ir", "Ir", "Ir", "Ir", "Ir", "Ir", "Ir", "Ir", "Ir", "Ir", "Ir", "Ir", "Ir", "Ir", "Ir", "Ir", "Ir", "Ir", "Ir", "Ir", "Ir", "Ir", "Ir", "Ir", "Ir", "Ir", "Ir", "Ir", "Ir", "Ir", "Ir", "Ir", "Ir", "Ir", "Ir", "Ir", "Ir", "Ir"], "positions_A": [[3.158, 19.35, 18.869], [3.164, 21.683, 20.284], [5.011, 20.288, 17.186], [5.026, 22.529, 18.648], [5.324, 25.078, 19.303], [6.902, 23.377, 16.944], [3.518, 25.996, 17.568], [3.414, 27.964, 19.864], [5.456, 27.847, 16.777], [5.277, 29.488, 18.92], [5.126, 31.528, 20.531], [7.136, 30.669, 17.382], [3.217, 32.707, 19.009], [3.2, 34.76, 20.631], [5.064, 33.692, 17.338], [5.072, 35.749, 19.026], [5.039, 37.958, 20.504], [6.943, 36.699, 17.365], [0.043, 0.059, 14.978], [0.019, 2.782, 14.905], [-0.014, 5.532, 15.041], [-0.075, 8.315, 15.087], [-0.012, 11.169, 14.958], [0.038, 13.96, 14.988], [0.002, 16.762, 14.97], [1.896, 18.132, 13.706], [1.889, 1.396, 13.663], [1.88, 4.192, 13.651], [1.842, 6.948, 13.693], [1.86, 9.742, 13.69], [1.887, 12.548, 13.706], [1.887, 15.343, 13.711], [0.0, 16.722, 12.309], [0.0, 0.0, 12.309], [0.0, 2.787, 12.309], [0.0, 5.574, 12.309], [0.0, 8.361, 12.309], [0.0, 11.148, 12.309], [0.0, 13.935, 12.309], [1.877, 15.328, 10.963], [1.877, 18.115, 10.963], [1.877, 1.394, 10.963], [1.877, 4.18, 10.963], [1.877, 6.967, 10.963], [1.877, 9.754, 10.963], [1.877, 12.541, 10.963], [3.754, 13.935, 9.605], [3.754, 16.722, 9.605], [3.754, 0.0, 9.605], [3.754, 2.787, 9.605], [3.754, 5.574, 9.605], [3.754, 8.361, 9.605], [3.754, 11.148, 9.605], [1.877, 12.541, 8.22], [1.877, 15.328, 8.22], [1.877, 18.115, 8.22], [1.877, 1.394, 8.22], [1.877, 4.18, 8.22], [1.877, 6.967, 8.22], [1.877, 9.754, 8.22], [3.754, 11.148, 7.0], [3.754, 13.935, 7.0], [3.754, 16.722, 7.0], [3.754, 0.0, 7.0], [3.754, 2.787, 7.0], [3.754, 5.574, 7.0], [3.754, 8.361, 7.0]]}, "structure_after_dft": {"cell_A": [[3.754, 0.0, 0.0], [-0.0, 19.509, 0.0], [0.0, 0.0, 27.631]], "symbols": ["Hf", "Se", "Se", "Hf", "Se", "Se", "Hf", "Se", "Se", "Hf", "Se", "Se", "Hf", "Se", "Se", "Hf", "Se", "Se", "Ir", "Ir", "Ir", "Ir", "Ir", "Ir", "Ir", "Ir", "Ir", "Ir", "Ir", "Ir", "Ir", "Ir", "Ir", "Ir", "Ir", "Ir", "Ir", "Ir", "Ir", "Ir", "Ir", "Ir", "Ir", "Ir", "Ir", "Ir", "Ir", "Ir", "Ir", "Ir", "Ir", "Ir", "Ir", "Ir", "Ir", "Ir", "Ir", "Ir", "Ir", "Ir", "Ir", "Ir", "Ir", "Ir", "Ir", "Ir", "Ir"], "positions_A": [[3.134, 19.311, 18.831], [3.138, 21.64, 20.248], [4.984, 20.254, 17.168], [5.007, 22.519, 18.632], [5.321, 25.053, 19.281], [6.894, 23.347, 16.923], [3.519, 25.96, 17.541], [3.404, 27.911, 19.802], [5.474, 27.831, 16.717], [5.259, 29.447, 18.889], [5.099, 31.483, 20.494], [7.133, 30.62, 17.341], [3.19, 32.664, 18.97], [3.164, 34.714, 20.596], [5.023, 33.65, 17.308], [5.028, 35.715, 18.998], [5.016, 37.917, 20.474], [6.916, 36.65, 17.332], [0.042, 0.056, 14.985], [0.03, 2.775, 14.894], [-0.016, 5.534, 15.031], [-0.075, 8.315, 15.076], [-0.005, 11.181, 14.947], [0.044, 13.96, 14.988], [0.006, 16.754, 14.969], [1.901, 18.132, 13.687], [1.88, 1.385, 13.654], [1.883, 4.197, 13.636], [1.843, 6.936, 13.666], [1.867, 9.742, 13.667], [1.886, 12.549, 13.68], [1.888, 15.344, 13.692], [0.0, 16.722, 12.31], [0.0, 0.0, 12.31], [0.0, 2.787, 12.31], [0.0, 5.574, 12.31], [0.0, 8.361, 12.31], [0.0, 11.148, 12.31], [0.0, 13.935, 12.31], [1.877, 15.328, 10.968], [1.877, 18.115, 10.968], [1.877, 1.394, 10.968], [1.877, 4.18, 10.968], [1.877, 6.967, 10.968], [1.877, 9.754, 10.968], [1.877, 12.541, 10.968], [3.754, 13.935, 9.618], [3.754, 16.722, 9.618], [3.754, 0.0, 9.618], [3.754, 2.787, 9.618], [3.754, 5.574, 9.618], [3.754, 8.361, 9.618], [3.754, 11.148, 9.618], [1.877, 12.541, 8.238], [1.877, 15.328, 8.238], [1.877, 18.115, 8.238], [1.877, 1.394, 8.238], [1.877, 4.18, 8.238], [1.877, 6.967, 8.238], [1.877, 9.754, 8.238], [3.754, 11.148, 7.019], [3.754, 13.935, 7.019], [3.754, 16.722, 7.019], [3.754, 0.0, 7.019], [3.754, 2.787, 7.019], [3.754, 5.574, 7.019], [3.754, 8.361, 7.019]]}}], "notes_on_the_results": {"notes": ["in the first cell, the atoms of the sheet's lowest plane lie from 1.74 to 2.36 Å over the contact's top plane, and the barriers are means over places that differ by up to 0.16 eV", "in the second cell, the atoms of the sheet's lowest plane lie from 1.73 to 2.36 Å over the contact's top plane, and the barriers are means over places that differ by up to 0.13 eV", "a bond in the sheet has changed by over 10%, so the barriers only say where the free sheet's edges would lie"]}, "run_times": ["starting structure from the learned potential PET-MAD, 2 runs (60 to 67 atoms): 49 to 79 s each on 16 vCPUs (AMD EPYC, Intel Xeon).", "r²SCAN+rVV10 relaxation in our DFT code, 2 runs (60 to 67 atoms): 439 to 1,389 s each on 16 vCPUs (AMD EPYC, Intel Xeon).", "r²SCAN+rVV10 single point in our DFT code, 2 runs (60 to 67 atoms): 171 to 307 s each on 16 vCPUs (AMD EPYC).", "r²SCAN+rVV10 single points on the whole and its two parts in our DFT code, 2 runs (60 to 67 atoms): 367 to 398 s each on 16 vCPUs (AMD EPYC, Intel Xeon).", "single point in r²SCAN+rVV10, in our DFT code (42 atoms): 124 s on 8 vCPUs (AMD EPYC).", "single point in r²SCAN+rVV10, in our DFT code (49 atoms): 250 s on 16 vCPUs (Intel Xeon)."]}